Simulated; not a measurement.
{"step": "PH2* → PH* + H*", "face": "Rh(111)", "about": "Part of a network of reactions for the thermal atomic layer deposition of Rh on itself. The slab was cut from the crystal at rev-vdW-DF2's lattice (a = 3.811 Å), and is 6.6 Å thick, with its lowest 50% of atoms held. In rev-vdW-DF2's tests of this slab with Cl, CO and an adatom, a finer k-mesh than the energies' moved an energy of adsorption by up to 0.01 eV (0.6%), a wider cell (where the site was the same) by 0.04 eV (2.1%), and more held layers by 0.06 eV (3.0%), where the percentages are of those energies' mean size. The clean slab has no moment in rev-vdW-DF2, but r²SCAN+rVV10 has a magnetic state that is 3 meV an atom lower, which isn't used.", "method": "Plane-wave PAW DFT in our DFT code. rev-vdW-DF2 made the structures and vibrations, from starts that learned potentials proposed, and r²SCAN+rVV10, optB88-vdW and RPBE are single points on those structures. optB88-vdW is close kin to rev-vdW-DF2, so their agreement shows little, and RPBE has no dispersion, so it binds large fragments too weakly. A star marks what is adsorbed. Each fragment is alone in its cell on a clean face, where a film that grows is crowded and rough. Energies are electronic, with no zero-point energy unless they say so. The slab is Rh64, with its lowest 32 atoms held, in a cell of 1.01 nm² by 22.5 Å, with a dipole correction. Its k-mesh is 2×2 shifted for structures and 3×3 shifted for energies, which are extrapolated from a Gaussian smearing of 0.2 eV. Each energy had a search for lower electronic states. rev-vdW-DF2's also tested for a magnet, and the other methods have spin only where it found one. Wavenumbers are with the slab held still, so by the reduced mass the stretch of a bond to one of its atoms is too low, by up to about half where that atom is much the lighter. Reactants and products are each at their lowest found, and apart, from runs that aren't among those timed here. Atoms count as bonded within 1.22 times the sum of their covalent radii plus 0.1 Å, and hollows of different stacking aren't told apart.", "search": "The learned potential PET-MAD began 18 scans and 40 guesses with the bonds half made, and refined the lowest, which it also tried at 24 other places. Another learned potential climbed from 32 copies of the lowest tops. DFT tried 1 of the lowest paths, and a lower one may exist. Moves between sites and conformers are taken to be faster than the step. One calculator jumped between all these structures, which is the likely cause of any warning on its trajectory's energy.", "known_errors": ["Against 15 barriers of small molecules on Ru, Rh, Ir and NiAl, derived from measurements (three are those of functionals that match molecular beams, one of them RPBE), the mean absolute error was 0.41 eV (46% of the mean size) in rev-vdW-DF2, 0.50 (55%) in r²SCAN+rVV10, 0.35 (39%) in optB88-vdW and 0.16 (18%) in RPBE. On average rev-vdW-DF2 put the 7 from the gas 0.56 eV (77%) too low, the 5 splittings on the surface 0.29 eV (31%) too low and the 3 recombinations 0.28 eV (22%) too high. In rev-vdW-DF2, 29 differences between them of over 0.2 eV (0.87 on average) were 58% off, and 86% had the right sign. So rev-vdW-DF2 missed our pass mark (0.2 eV and 25%, with differences under 50% off and 85% right in sign). RPBE met it. Trends between faces are barely tested. No measured case had a halogen, a precursor or a large ligand, or was on Mo or a silicide.", "A random 162 steps were searched again on PET-MAD alone, about three times as hard and from another seed. In rev-vdW-DF2 its top was over 0.1 eV lower (about 14% of a typical barrier) in 24, and that much higher in 11. Only 10 of the lower ones were converged saddles that lead to the products, and those were at most 0.5 eV lower.", "As a test of the program alone, VASP made r²SCAN+rVV10 single points on the same structures for 1099 steps of smaller fragments without spin. Its barriers differed from our DFT code's by a mean 0.004 eV (0.6% of their mean size), and by at most 0.03."], "outcome": "The top is a saddle that was converged on DFT's forces, with a negative curvature along its mode. DFT relaxations from its two sides gave the structures before and after it. Those could stop at 0.05 eV/Å, so either may be a shelf and no true minimum. The saddle's mode hardly changes the reacting P–H distance, so it's mainly another motion, such as a turn, a slide or an approach to the slab.", "top_above_the_reactants_eV": {"rev-vdW-DF2": 0.08, "r²SCAN+rVV10": 0.05, "optB88-vdW": 0.12, "RPBE": 0.13, "range": "0.08 eV, of values near zero (0.07 eV without RPBE)"}, "reaction_energy_eV": {"rev-vdW-DF2": -0.7, "r²SCAN+rVV10": -0.81, "optB88-vdW": -0.6, "RPBE": -0.58, "range": "0.23 eV, 34% of their mean size (0.21 eV without RPBE)", "signs": "agree"}, "rates": {"about": "By transition-state theory, at kT/h over the highest in free energy of the top and the two sides, with no tunnelling, diffusion or count of equivalent paths. Where two fragments meet, a constant is per site, and is to be multiplied by both coverages. The adsorbate's atoms vibrate harmonically on a rigid slab, with imaginary modes and those under 50 cm⁻¹ raised to that, which understates the entropy of what is loosely bound.", "°C": [200, 300, 400], "forward": {"rev-vdW-DF2_zero_point_change_to_the_top_eV": -0.05, "rev-vdW-DF2_prefactor_over_the_top_at_300_°C_per_s": "4.0e+12", "log10_rate_constant_per_s": {"rev-vdW-DF2": [12.2, 12.3, 12.4], "r²SCAN+rVV10": [12.6, 12.6, 12.6], "optB88-vdW": [11.8, 12.0, 12.1], "RPBE": [11.7, 11.9, 12.0], "range": [0.9, 0.7, 0.6], "range_without_RPBE": [0.8, 0.6, 0.5]}}, "backward": {"rev-vdW-DF2_zero_point_change_to_the_top_eV": 0.02, "rev-vdW-DF2_prefactor_over_the_top_at_300_°C_per_s": "1.2e+13", "log10_rate_constant_per_s": {"rev-vdW-DF2": [4.5, 6.1, 7.1], "r²SCAN+rVV10": [3.7, 5.3, 6.5], "optB88-vdW": [5.2, 6.6, 7.6], "RPBE": [5.3, 6.7, 7.7], "range": [1.6, 1.4, 1.2], "range_without_RPBE": [1.5, 1.3, 1.1]}}}, "in_rev-vdW-DF2": {"apart": {"PH2*": "P to 2 Rh", "H*": "H to 3 Rh", "PH*": "P to 3 Rh"}, "along_the_path": {"before": {"eV_against_the_top_on_the_structures_mesh": -0.07, "parting_P1–H3_Å": 1.43, "bonded": "P to 3 Rh"}, "top": {"eV_against_the_top_on_the_structures_mesh": 0.0, "parting_P1–H3_Å": 1.47, "bonded": "P to 3 Rh"}, "after": {"eV_against_the_top_on_the_structures_mesh": -0.82, "parting_P1–H3_Å": 3.27, "bonded": "P to 3 Rh; H to 3 Rh"}}, "at_the_top": {"bonds_to_the_slab_Å": {"P1–Rh(s)": [2.24, 2.24, 2.55]}, "own_bonds_Å": {"P1–H2": 1.43, "P1–H3": 1.47}, "bader_charge_e": 0.15, "bader_charges_e": {"P1": 0.94, "H2": -0.41, "H3": -0.39}, "work_function_eV": {"clean": 5.43, "with_it": 5.03}, "d_band_centre_of_the_bonded_atoms_when_clean_eV": -1.77, "largest_move_of_a_slab_atom_Å": 0.1, "wavenumbers_cm-1": "236i 185 252 356 376 522 982 2018 2261", "structure_Å": "P1 0.00 0.00 1.75; H2 0.00 -0.66 3.02; H3 0.00 1.38 2.24; Rh(s) -1.41 -0.49 0.08; Rh(s) 1.41 -0.49 0.08; Rh(s) 0.00 1.90 0.06"}}, "run_times": ["a search for a fragment's poses with the learned potential PET-MAD (67 atoms): 135 s on 16 vCPUs (AMD EPYC).", "a search for a step's saddles with the learned potential PET-MAD (67 atoms): 673 s on 16 vCPUs (AMD EPYC).", "rev-vdW-DF2 search for a saddle and its ends in our DFT code, with the learned potential PET-MAD choosing the steps (67 atoms): 512 s on 16 vCPUs (AMD EPYC).", "rev-vdW-DF2 relaxation of a slab in our DFT code (64 atoms): 27 s on 16 vCPUs (AMD EPYC).", "rev-vdW-DF2 single point on a slab in our DFT code, with a search for lower electronic states, 3 runs (64 to 67 atoms): 21 to 348 s each on 16 vCPUs (AMD EPYC).", "r²SCAN+rVV10 single point on a slab in our DFT code, with a search for lower electronic states, 2 runs (64 to 67 atoms): 103 to 200 s each on 16 vCPUs (AMD EPYC).", "optB88-vdW single point on a slab in our DFT code, with a search for lower electronic states, 2 runs (64 to 67 atoms): 43 to 56 s each on 16 vCPUs (AMD EPYC).", "RPBE single point on a slab in our DFT code, with a search for lower electronic states, 2 runs (64 to 67 atoms): 26 to 54 s each on 16 vCPUs (AMD EPYC).", "searches for saddles and their ends with a learned potential, and not DFT (67 atoms): 4 s on one shared H100.", "rev-vdW-DF2 force constants of an adsorbate by finite differences in our DFT code (67 atoms): 264 s on 16 vCPUs (AMD EPYC)."]}